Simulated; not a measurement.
{"material": "amorphous Zn₀.₇Zr₀.₃O₁.₃ on Si", "family": "amorphous insulators on silicon, germanium and other cubic channels", "design": {"channel": "Si", "host": "Zn", "guest": "Zr", "share": 0.3, "nitrogen": 0}, "what": "band alignment of amorphous Zn₀.₇Zr₀.₃O₁.₃ and Si(001), as the mean of 10 stacks", "method": "A stack is periodic, with two abrupt interfaces on Si(001), and has no native oxide, interlayer, hydrogen or fixed charge. The insulator has just enough extra anions to take the electrons of the faces' cut bonds. The insulator was melted and quenched between the faces by the learned potential PET-MAD, with every mass set to 25 u, under restraints that keep the channel whole, its back bonds free of anions, the anions apart and the film unpolarised. Then r²SCAN relaxed it for up to about eight steps at one k-point, with the channel's inner planes held, and lined up the two sides by the potentials at their atoms. The insulator's edges are medians over 6 cells of the glass alone, which PET-MAD quenched and r²SCAN relaxed. They are from PBE0 with 1/ε∞ of exact exchange, in one snapshot of PET-MAD's zero-point and 300 K vibrations. The channel's edges are HSE06's at r²SCAN's lattice, with the valence edge raised as spin–orbit coupling raises r²SCAN's. The code is our DFT code, but for the channel's lattice and spin–orbit shift and the glass's ε∞, which are VASP's. The optical permittivity is from r²SCAN in VASP.", "check_against_measurements": {"summary": "This method failed its check, against internal photoemission from one group on 12 channels and photoemission from seven groups on silicon. Between channels, a change in the insulator's conduction edge over the channel's valence edge was 0.68 eV off (root mean square), where 0.5 was allowed and predicting no change gives 0.70. A change of insulator was 0.69 eV off for electrons, against 0.64, and 0.87 for holes, against 0.92. Without silica, both were about twice as far off as predicting no change. Against internal photoemission, the conduction edges of insulators other than silica lay 0.5 eV too low on silicon, on average, and 0.5 eV too high on germanium. Barriers for holes were 0.7 eV too high on average, and Al₂O₃'s and HfO₂'s on silicon 0.9 to 2.3 eV too high. Nine of the alloy channels weren't compared, SiGe among them. The channel's gap, which the barrier for electrons subtracts, is unchecked, as are the density, the permittivity and the bonds.", "properties": {}}, "caveats": ["The potential feels no long-range field, and it sets where the ions near the interface end up, and so the interface's dipole. Melting eight pairs again in r²SCAN moved their mean barriers by up to 0.7 eV, and the standard errors leave that out.", "A stack has a gap if r²SCAN gives it over 0.3 eV at its one k-point. The others are averaged in, and the mean is unsound if they are the majority.", "By our own rule, a cell is partly crystallised if its cations' strongest Bragg peak is over half a perfect crystal's. Glassy ones have 0.15 to 0.4 of it, and some lie between.", "The hybrid's gaps of these glasses can miss those of real films by about 2 eV either way. Silica's is 9.9 eV against a measured 8.9 (Afanas'ev and Stesmans, 2000)."], "percent_of_stacks_with_a_gap": 80.0, "channel_gap_ev": 1.117, "values": {"electron_barrier_ev": 0.128, "hole_barrier_ev": 2.956, "insulator_gap_ev": 4.201, "density_g_cm3": 5.411, "optical_permittivity": 4.163}, "standard_errors_of_sampling": {"electron_barrier_ev": 0.082, "hole_barrier_ev": 0.077, "insulator_gap_ev": 0.073, "density_g_cm3": 0.057, "optical_permittivity": 0.04}, "standard_deviation_between_stacks_ev": 0.193, "with_the_glass_edges_from": {"r2scan": {"electron_barrier_ev": -0.441, "hole_barrier_ev": 1.951}, "hse06": {"electron_barrier_ev": -0.086, "hole_barrier_ev": 2.79}, "dielectric_dependent_pbe0_at_rest": {"electron_barrier_ev": 0.223, "hole_barrier_ev": 3.126}}, "partly_crystallised_but_counted_with_the_rest": {"stacks": "0 of 10", "cells_of_the_glass": "0 of 6"}, "definitions": "The barrier for holes is the channel's valence edge less the insulator's, and that for electrons is the insulator's conduction edge less the channel's. By our own rule, the glass's valence edge passes over one filled level for every 20 anions, which in oxides usually puts it 0.2 to 0.7 eV under the highest, and with nitrogen can put it further. Its conduction edge passes over up to as many empty levels that are spread over fewer than ten atoms.", "run_times": ["r²SCAN and HSE06 on the channel's crystal in our DFT code (8 atoms): 26 s on 16 vCPUs (Intel Xeon).", "melt, quench and vibrations of the glass with PET-MAD, 6 runs (122 atoms): 2,888 to 3,012 s each on 4 vCPUs (AMD EPYC).", "r²SCAN relaxation of the glass in our DFT code, 6 runs (122 atoms): 126 to 508 s each on 16 vCPUs (AMD EPYC).", "levels of the glass in our DFT code, once with HSE06 and twice with dielectric-dependent PBE0, 6 runs (122 atoms): 383 to 909 s each on 16 vCPUs (AMD EPYC, Intel Xeon).", "melt and quench of the insulator on the channel with PET-MAD, 10 runs (242 atoms): 646 to 1,428 s each on 16 vCPUs (AMD EPYC, Intel Xeon).", "r²SCAN relaxation of the stack in our DFT code, 10 runs (242 atoms): 159 to 606 s each on 16 vCPUs (AMD EPYC, Intel Xeon)."]}